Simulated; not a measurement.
{"formula": "Ta3RuAl2C", "space_group": "Fd-3m", "property": "optical response and colour of a metal", "method": {"name": "r²SCAN", "program": "dft", "known_error": "In our tests on 21 metals, its reflectance near 633 nm missed the measured one by 4 percentage points in the median, but by 19 to 28 in copper, TiN and AuAl₂, and in an earlier test by 38 in VN."}, "notes": ["The spectrum is that of independent particles, without local fields or spin–orbit coupling. The free electrons' damping isn't calculated, but taken as 0.1 eV. The transitions between bands are smeared by 0.1 eV, and their lifetimes, which would smooth peaks and dips, are left out.", "A reflectance is a flat surface's at normal incidence, and the colour is that of its mirror reflection in daylight. They and ε are means over polarisations. The film is free-standing and has that mean ε, and the sunlight is AM1.5G. The sphere is far smaller than the wavelength, and a value for a range is a mean over photon energy.", "The lowest plasmon is taken as the first energy at which ε₁ rises through zero with an ε₂ under 2, or under 5 if that zero is sharp. The strongest peak of energy loss can lie far higher. Over 8 eV ε₁ often grazes zero, so the plasmon can be many eV wide, and another zero could have counted. Its energy hasn't been tested against measurement."], "structure": {"origin_choice": 2, "cell": {"a": 11.675}, "sites": [["Ta", "48f", 0.4345, 0.125, 0.125], ["Ru", "16c", 0, 0, 0], ["Al", "32e", 0.208, 0.208, 0.208], ["C", "16d", 0.5, 0.5, 0.5]], "relaxed_in": "r²SCAN", "starting_structure": "a guess, made by putting other elements into another crystal's structure, and relaxing or resizing it with learned potentials"}, "values": {"unscreened_plasma_energy_of_free_electrons_eV": 2.45, "lowest_plasmon_eV": 20.19, "interband_onset_eV": null, "reflectance_percent": {"450 nm": 52, "550 nm": 54, "633 nm": 53, "650 nm": 54}, "permittivity_at_633_nm": {"ε1": 4.2, "ε2": 23}, "interband_ε2": {"0.5 eV": 99, "0.75 eV": 61, "1 eV": 26, "1.25 eV": 28, "1.5 eV": 21, "2 eV": 23, "3 eV": 14, "5 eV": 8.5}, "colour_CIELAB": {"L*": 78, "a*": -1, "b*": 2, "C*": 2}, "sunlight_absorbed_by_an_opaque_piece_percent": 44, "daylight_through_a_10_nm_film_percent": 20, "absorption_of_a_small_sphere_in_water_um2_per_um3": {"400 to 700 nm": 14, "700 to 1350 nm": 5.1}, "mean_interband_ε2_from_800_to_2500_nm": 42}, "ground_state": {"method": "r²SCAN", "program": "dft", "energy_above_hull_meV_per_atom": 0, "magnetic_order": "none"}, "notes_on_the_results": {"notes": ["The mean ε₁ first rises through zero at 0.22 eV, but with an ε₂ of 179 that is too damped to count as a plasmon. The lowest zero that is sharp, or has little loss, is the plasmon at 20.19 eV.", "Up to 8 eV, the mean ε₂ of the transitions between bands has a local peak of 12 at 6.5 eV. It is already over 1 at 0.3 eV, the lowest energy that is looked at, so no onset is given. A clear window, in which it stays under 1 just above the plasmon, is looked for only where the plasmon lies under 5 eV.", "The absorption of a small sphere of it in water has no strong, clear peak between 0.5 and 5 eV, but rises to 41 μm² per μm³ by 5 eV. The sphere's plasmon needs ε₁ near −3.5 and a small ε₂."]}, "run_times": {"this_property": ["r²SCAN single point with independent-particle optics (28 atoms, 6×6×6 k-mesh, 336 bands, k·p interpolation between the k-points): 4.7 min on 4 vCPUs (Intel Xeon)."]}}